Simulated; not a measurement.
{"material": "Hf0.5Zr0.5O2 with Gd on 12.5% of the cation sites, Ge on 6.25% of the cation sites and compensating vacancies on 3.12% of the O sites, stress-free", "series": ["Hf0.5Zr0.5O2 with 4 X on cation sites, 2 Ge on cation sites and 2 anion vacancies, in a cell of 32 formula units, stress-free: the element X changes", "Hf0.5Zr0.5O2 with 4 Gd on cation sites, 2 X on cation sites and 2 anion vacancies, in a cell of 32 formula units, stress-free: the element X changes", "Hf0.5Zr0.5O2 with 2n Gd on cation sites, n Ge on cation sites and n anion vacancies, in a cell of 32 formula units, stress-free: the number n changes", "Fluorite oxides with 4 Gd on cation sites, 2 Ge on cation sites and 2 anion vacancies, in a cell of 32 formula units, stress-free: the host changes"], "method": "Plane-wave PAW DFT in our DFT code, with static nuclei, in a neutral periodic cell of 32 formula units, Hf13Zr13Gd4Ge2O62. Structures were searched with the learned potential PET-MAD, which also proposed the steps, and relaxed on r²SCAN+rVV10's forces at the k-point (¼, ¼, ¼). Values in r²SCAN, PBEsol and LDA are each relaxed again in that functional, on its own lattice, and HSE06's are single points on the r²SCAN+rVV10 structures. Energies, gaps and charges are taken on four k-points that include Γ, after a search for lower electronic states, which also tries spin in the main method, and in the others if the gap is narrow. A gap is between the last filled and the first empty level there, a defect's included. The smooth cutoff is centred at 570 eV, or 510 eV in HSE06. The cell's edges are free and its angles held. The polar phase's long axis is a, its polar and spacer layers alternate along b, and its polar axis is c. Space groups are those of the pure oxides. The starting state was tested for a plateau by relaxing its atoms further, towards 0.001 eV/Å, and then its cell if they moved, and any fall of over 0.5 meV per formula unit was kept. The reversed states and any minimum on a route weren't tested so. The cations are in one fixed quasi-random arrangement. The 4f shell of Gd is held in the core. Coordinations are Hoppe's effective ones, with their weighted bond lengths. The dopants' and vacancies' sites aren't searched again in the reversed state, so it can differ in energy. Uniform reversal is a climbing elastic band on which the rows of anions along c are held in step, as is the ions' net shift along a and b. The atoms are otherwise free. A barrier is its top over the starting state. That top wasn't tested for a second unstable direction, so a lower way may lie beside it. The polarisation is half the charge that a reversal moves along c, by Berry phases. Those phases, and the images' and the reversed state's energies, are at (¼, ¼, ¼). The steepest slope is the field along c at which the band's own path would run downhill throughout. Nothing is relaxed in a field, so it only estimates the intrinsic coercive field. Real films switch by nuclei and moving walls, at lower fields.", "known_errors": ["The checks against measurements give mean differences, for r²SCAN+rVV10 unless another method is named. Our marks were set beforehand. A value's is in brackets, and changes between compositions or stresses have to be within 50% of their size, with 80% going the right way.", "The polarisation by the tetragonal route, against spontaneous ones inferred from Y-doped HfO2 films: 12% off on 3 values (mark 20%). This met our marks.", "That polarisation, against √3 times the remanent one of (111) HfO2 films with Ce, Y or Zr: 2.1 times as large on 5 values (mark 20%); the changes are 46% off; 2 of 2 go the right way. This missed our marks. A remanent value counts only the part of a film that is polar and switches.", "The steepest slope of a uniform reversal's energy against its polarisation, on the route where it's least, against the coercive fields along c of (111) HfO2 films with Ce, Y or Zr: 7.7 times as large on 5 values (mark 50%). This missed our marks. Films switch by nuclei and moving walls.", "Barriers have no measured values. Other dopants weren't checked, nor the effects of vacancies or strain.", "VASP's r²SCAN+rVV10 differs by 4% on 22 barriers (of 74 meV per formula unit on average).", "In undoped crystals, on 24 barriers (of 106 meV per formula unit on average), the differences from the RPA are 5% for r²SCAN+rVV10, 7% for r²SCAN, 5% for PBEsol, 9% for LDA and 12% for HSE06.", "The free path is searched twice, the second time harder, and the lower sound one is kept. ", "Our DFT code warns that the Berry phases' mesh is coarse, but 2×2×4 k-points changed 15 polarisations by 0.3% at most.", "Another quasi-random arrangement of the dopants changed 48 uniform barriers by 11% on average, and 37 meV per formula unit at most."], "starting_state": {"r²SCAN+rVV10": {"a_b_c_A": [5.245, 5.103, 5.119], "volume_per_cation_site_A3": 34.25, "by_element": {"Gd": {"coordination": 6.8, "bond_A": 2.322, "bader_charge_e": 2.21}, "Hf": {"coordination": 6.5, "bond_A": 2.125, "bader_charge_e": 2.72}, "Zr": {"coordination": 6.3, "bond_A": 2.131, "bader_charge_e": 2.68}, "Ge": {"coordination": 4.4, "bond_A": 1.824, "bader_charge_e": 2.48}, "O": {"coordination": 3.1, "bond_A": 2.104, "bader_charge_e": -1.36}}, "mean_anion_shifts_from_fluorite_A": {"tetragonal_along_a": 0.313, "polar_along_c": 0.228, "antipolar_along_c": 0.24}}, "gap_eV": {"r²SCAN+rVV10": 4.11, "HSE06": 5.23}}, "uniform_reversal": {"by the tetragonal structure": {"motion": "The threefold oxygens go back through their fluorite sites, and the same layers end polar.", "no_band_to_a_reversed_state": "In r²SCAN+rVV10 the reversed state relaxed to a structure nearer to the tetragonal phase. It ended 0.30 Å rms from the pure tetragonal phase, with 3 atoms over 0.7 Å from its sites, and 18% of the way to the monoclinic phase.", "r²SCAN+rVV10": {"tetragonal_minimum": "a distorted one, in which only 41% of the Hf and Zr that could have eight bonds keep them", "anions'_mean_travel_against_the_cations_A": 0.148, "effective_charge_of_an_anion_over_that_travel_e": -1.93, "images": {"charge_switched_uC_per_cm2": [0.0, 3.2, 7.4, 12.9, 16.5, 21.3, 25.8], "energy_meV_per_formula_unit": [0.0, 2.6, 8.0, 11.5, 10.2, 5.4, 2.2], "largest_force_left_eV_per_A": 0.08}}, "top": {"r²SCAN+rVV10": {"a_b_c_A": [5.225, 5.105, 5.13], "volume_per_cation_site_A3": 34.21, "by_element": {"Gd": {"coordination": 7.0, "bond_A": 2.331, "bader_charge_e": 2.22}, "Hf": {"coordination": 6.3, "bond_A": 2.117, "bader_charge_e": 2.72}, "Zr": {"coordination": 6.3, "bond_A": 2.136, "bader_charge_e": 2.68}, "Ge": {"coordination": 4.4, "bond_A": 1.821, "bader_charge_e": 2.49}, "O": {"coordination": 3.0, "bond_A": 2.103, "bader_charge_e": -1.36}}, "mean_anion_shifts_from_fluorite_A": {"tetragonal_along_a": 0.266, "polar_along_c": 0.152, "antipolar_along_c": 0.164}}, "gap_eV": {"r²SCAN+rVV10": 4.29, "HSE06": 5.41}}}, "with the layers changing roles": {"motion": "The spacer layers turn polar as the polar ones turn into spacers. Halfway is the Pbcn structure, or the tetragonal one where the antipolar shift vanishes.", "no_band_to_a_reversed_state": "In r²SCAN+rVV10 the reversed state relaxed to a structure nearer to the tetragonal phase. It ended 0.41 Å rms from the pure tetragonal phase, with 8 atoms over 0.7 Å from its sites, and 20% of the way to the antipolar phase."}, "across the cation planes": {"motion": "The threefold oxygens go on through a plane of cations, by the Pbcm structure. That moves charge the opposite way to the other two routes.", "no_band_to_a_reversed_state": "In r²SCAN+rVV10 the reversed state relaxed to a structure nearer to the tetragonal phase. It ended 0.36 Å rms from the pure tetragonal phase, with 6 atoms over 0.7 Å from its sites, and 23% of the way to the antipolar phase."}}, "run_times": ["tighter r²SCAN+rVV10 relaxations of the phases in our DFT code, 10 runs (94 atoms): 47 to 246 s each on 8 vCPUs (AMD EPYC, Intel Xeon).", "one route's r²SCAN+rVV10 relaxations and elastic bands in our DFT code, with starts and steps from PET-MAD, 3 runs (94 atoms): 959 to 1,189 s each on 8 vCPUs (Intel Xeon).", "r²SCAN+rVV10 single points in our DFT code, with a search for lower electronic states and Bader charges (94 atoms): 1,765 s on 8 vCPUs (Intel Xeon).", "the phases, bands and saddle relaxed again in r²SCAN, in our DFT code, with steps from PET-MAD (94 atoms): 584 s on 8 vCPUs (Intel Xeon).", "tighter r²SCAN relaxations of the phases in our DFT code (94 atoms): 286 s on 8 vCPUs (Intel Xeon).", "r²SCAN single points in our DFT code, with a search for lower electronic states (94 atoms): 577 s on 8 vCPUs (Intel Xeon).", "the phases, bands and saddle relaxed again in PBEsol, in our DFT code, with steps from PET-MAD (94 atoms): 340 s on 8 vCPUs (Intel Xeon).", "tighter PBEsol relaxations of the phases in our DFT code (94 atoms): 282 s on 8 vCPUs (Intel Xeon).", "PBEsol single points in our DFT code, with a search for lower electronic states (94 atoms): 408 s on 8 vCPUs (AMD EPYC 9755).", "the phases, bands and saddle relaxed again in LDA, in our DFT code, with steps from PET-MAD (94 atoms): 441 s on 8 vCPUs (Intel Xeon).", "tighter LDA relaxations of the phases in our DFT code (94 atoms): 390 s on 8 vCPUs (Intel Xeon).", "LDA single points in our DFT code, with a search for lower electronic states (94 atoms): 476 s on 8 vCPUs (Intel Xeon).", "HSE06 single points in our DFT code, with a search for lower electronic states (94 atoms): 47 s on one H100.", "r²SCAN+rVV10 single points in our DFT code, with a search for lower electronic states and Berry phases (94 atoms): 676 s on 8 vCPUs (Intel Xeon).", "r²SCAN+rVV10 single points in our DFT code, with a search for lower electronic states (94 atoms): 469 s on 8 vCPUs (Intel Xeon)."]}